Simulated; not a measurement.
{"formula": "Na2H2P2O7", "space_group": "Fddd", "property": "effective masses", "method": {"name": "r²SCAN without spin–orbit coupling or phonons, as the bare bands' conductivity masses, averaged over each edge's carriers at 300 K", "program": "The DFT code and BoltzTraP2 26.3.1", "known_error": "We have no test on bands as narrow as its holes', whose masses depend strongly on the functional, and whose real carriers often hop as small polarons, while in our tests the electrons' masses of 12 semiconductors were 8% off HSE06's."}, "notes": ["A carrier's mass is the harmonic mean over directions.", "The distance to the next band is the least at one k-point, among the states within 0.1 eV of the edge.", "A density-of-states mass gives the effective density of states at 300 K, and can lie under the conductivity mass where a band isn't parabolic.", "Values are capped at 50 mₑ. A heavier mass is only rough, and the interpolation's noise can make it far too light.", "Coordinates of k are in the reciprocal axes of the conventional cell.", "The remaining notes are on the crystal's structure and ground state.", "The gap in r²SCAN is typically 20 to 30% too narrow, by our tests."], "values": {"electron_mass_mₑ": 0.54, "electron_masses_by_direction_mₑ": {"along b": 0.52, "along a": 0.54, "along c": 0.57}, "electron_density_of_states_mass_mₑ": 0.54, "effective_density_of_conduction_states_at_300_K_per_cm3": 1e+19, "conduction_bottom_at": "Γ", "distance_to_the_next_conduction_band_eV": 0.63, "hole_mass_mₑ": 21, "hole_masses_by_direction_mₑ": {"along a": 9.6, "along c": 31, "along b": "over 50"}, "hole_density_of_states_mass_mₑ": 14, "effective_density_of_valence_states_at_300_K_per_cm3": 1.4e+21, "valence_top_at": "near k = (0.52, 0.1, 0)", "distance_to_the_next_valence_band_eV": 0.0}, "structure": {"origin_choice": 2, "cell": {"a": 6.839, "b": 12.273, "c": 27.235}, "sites": [["Na", "32h", 0.0253, 0.2668, 0.4235], ["H", "16f", 0.125, 0.4465, 0.125], ["H", "16g", 0.125, 0.125, 0.5084], ["P", "32h", 0.0328, 0.018, 0.302], ["O", "16g", 0.125, 0.125, 0.2776], ["O", "32h", 0.0288, 0.0442, 0.7439], ["O", "32h", 0.0674, 0.2867, 0.3339], ["O", "32h", 0.101, 0.3047, 0.6685]], "relaxed_in": "r²SCAN", "starting_structure": "a measured one from the Crystallography Open Database"}, "ground_state": {"method": "r²SCAN", "program": "dft", "energy_above_hull_meV_per_atom": 0, "magnetic_order": "none"}, "notes_on_the_results": {"notes": ["Holes, whose edge lies at a point near k = (0.52, 0.1, 0): 9.58 mₑ along a, 30.8 along c and 150 along b, with a harmonic mean of 20.9. Their density-of-states mass, with all bands and valleys, is 14.3 mₑ. At the edge's own wavevector, the next band lies 0.06 eV lower. Among the states within 0.1 eV of the edge, that vertical distance falls to zero."]}, "run_times": {"this_property": ["r²SCAN single point with band energies, 6 runs (52 atoms, 20 k-points): from 14 s (bands at 27 k-points) to 1.9 min (bands at 320 k-points) on 16 vCPUs (AMD EPYC), summing to 4.9 min.", "r²SCAN single point with band energies (52 atoms, 20 k-points, bands at 1 k-point): 19 s on 4 vCPUs (AMD EPYC).", "BoltzTraP2, band interpolation and Boltzmann transport (52 atoms, 12 bands, 218 irreducible k-points): 9 s on 4 vCPUs (AMD EPYC).", "Together these used 80 vCPU-minutes."]}}